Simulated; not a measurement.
{"material": "amorphous SiO₂/largely crystalline HfO₂ with an oxide layer of 75% Sc and 25% La", "family": "dipole layers between amorphous silica and largely crystalline hafnia", "design": {"dopant": "La", "codopant": "Sc", "share": 75}, "added_cations_1e14_per_cm2": {"La": 1.81, "Sc": 5.44}, "method": "Learned potentials made this structure. NEP89 quenched the two films, and PET-MAD relaxed them, and then, with every mass set to 25 u, melted the middle of the stack at 5000 K, held it at 3200 K for 4.5 ps, cooled it to 1400 K in 9 ps and then to 100 K, and relaxed it. r²SCAN at 500 eV (PAW, Γ point, dipole correction) then relaxed it for up to 12 steps, towards 0.12 eV/Å. Atoms tagged 0 stayed where the potentials put them, and those tagged 2 moved as one body. The undoped stacks' and crystalline oxides' values were calculated beforehand in the DFT code, with the same PAW files. A threshold shift is the vacuum step of a blank, which is the same stack with a layer of HfO₂, less this stack's.", "check_against_measurements": "This method missed its check: for six elements, differences between mean shifts were 0.32 V off, where 0.25 was allowed and predicting no change gives 0.44. That supports a large change's direction, and not its size. The other quantities are unchecked. Measured with Sc alone, in other stacks: −0.05 V for a whole film of its oxide, with fixed charge taken out (Adachi et al., ECS Transactions 11(4), 157, 2007).", "limits": "There is no silicon channel, gate metal or fixed charge, and the layer was put at the interface by hand. The potentials have no explicit long-range electrostatics. PET-MAD's energies favour large dipoles more than r²SCAN's do, so it probably exaggerates differences between layers. The slab's free faces can set its gap. The melt's height is fixed by an assumed volume for each oxide, which the added thickness mostly repeats.", "note": "This is one small glass. Its step scatters from glass to glass by 0.6 to 1.2 V, depending on the layer, so only the mean of many is a prediction. A state's shares are as the DFT code divides it among the atoms, and another division would give other shares.", "zero_of_the_shifts": "The blank only adds HfO₂ to HfO₂, which should shift nothing, yet its vacuum step lies 0.26 ± 0.05 V from that of the stack with no layer, for an unknown cause. So the zero of these shifts is unsure by about that much, and those from the blank were mostly more negative than the measured ones.", "threshold_shift_of_all_cells_V": {"mean": -0.344, "standard_error": 0.061, "cells": 128, "mean_from_the_stack_with_no_layer": -0.079}, "r2SCAN": {"vacuum_step_hafnia_less_silica_eV": -1.05, "slab_gap_eV": 4.406, "highest_filled_state_shares": {"Si": 0.0, "O": 0.95, "Hf": 0.05, "Sc": 0.0, "La": 0.0}, "lowest_empty_state_shares": {"Si": 0.01, "O": 0.4, "Hf": 0.17, "Sc": 0.3, "La": 0.13}, "threshold_shift_V": -0.745, "largest_force_left_eV_per_angstrom": 0.081, "dopants": {"La": {"effective_coordination_number": 4.78, "oxygen_bond_angstrom": 2.372, "share_of_its_oxygens_on_Si": 0.36, "share_of_its_oxygens_on_Hf": 0.64}, "Sc": {"effective_coordination_number": 5.2, "oxygen_bond_angstrom": 2.079, "share_of_its_oxygens_on_Si": 0.08, "share_of_its_oxygens_on_Hf": 0.92}}, "Si_O_Si_bridges": 44, "oxygens_on_one_Si": 8, "O_O_bonds": 0}, "structure_from_the_learned_potentials": {"cell_angstrom": [10.5, 10.5, 29.0], "elements": "Si O O Si O O Si O O O O O O O O O O O Si Si O Si O O O O Si Si O O Si O O Si Si O Si O Si Si O O O O Si Si O O O O O O O Si Si O O O Si Si Si O O Si O O O Si O O O Si O O O O Hf O O O O Hf O O O O Hf O O O O O O Hf O Hf O O Hf O O O O Hf Hf Hf Hf Hf O Hf Hf Hf Hf O Hf Hf Hf O Hf O O O O Hf O Hf O O O O O O O O O O Hf O O Hf O Hf O O Sc Sc O La O O Sc Sc O O O O Sc O O O O O Sc La", "tags": "00100110100011011001000010011011101100100111100001101101110010010111010111121121111211222212122221221222112121112122112211122111221212221122211211111111111111111111", "positions_angstrom": [[9.808, 4.388, 6.154], [6.827, 3.411, 7.948], [0.5, 8.312, 10.56], [0.954, 9.727, 6.601], [6.502, 7.398, 5.605], [4.887, 6.931, 10.059], [3.001, 4.496, 9.314], [2.878, 5.903, 8.51], [8.523, 7.507, 9.946], [0.759, 0.532, 5.615], [5.803, 4.938, 6.157], [9.678, 7.114, 7.609], [8.574, 4.261, 12.368], [5.34, 0.594, 14.997], [9.866, 4.404, 7.768], [2.878, 8.27, 9.288], [0.946, 1.759, 14.165], [4.779, 7.23, 7.442], [6.358, 0.833, 6.589], [8.769, 0.343, 11.314], [8.28, 4.0, 5.759], [10.03, 7.358, 6.046], [0.396, 3.266, 5.661], [7.738, 0.859, 7.488], [6.091, 4.748, 10.304], [0.888, 8.255, 5.92], [6.811, 3.658, 6.351], [9.523, 7.979, 11.13], [2.611, 9.724, 11.379], [4.859, 0.7, 7.305], [0.028, 4.094, 9.196], [2.518, 7.214, 11.823], [9.991, 1.046, 12.113], [3.263, 0.778, 7.74], [5.845, 3.52, 9.262], [3.472, 4.812, 10.85], [3.914, 7.117, 8.785], [10.159, 9.804, 7.623], [5.999, 1.756, 11.794], [6.037, 6.415, 6.8], [4.265, 3.652, 8.766], [0.707, 5.607, 13.887], [6.109, 2.261, 10.242], [1.606, 3.725, 9.102], [4.904, 5.626, 11.036], [0.844, 1.93, 6.466], [7.196, 6.24, 7.959], [6.655, 10.052, 5.608], [10.175, 5.834, 5.479], [4.631, 0.857, 11.733], [10.394, 5.257, 10.399], [2.39, 1.992, 7.029], [8.84, 9.3, 11.769], [3.206, 0.665, 10.982], [7.415, 8.677, 6.002], [9.472, 6.942, 12.375], [9.741, 3.029, 10.183], [3.252, 0.886, 9.37], [9.21, 0.554, 8.135], [8.287, 7.394, 8.377], [0.799, 1.855, 12.544], [6.299, 2.237, 5.744], [8.869, 8.301, 5.358], [2.12, 8.333, 10.729], [10.222, 1.77, 7.666], [2.104, 1.65, 11.645], [7.377, 0.873, 11.967], [9.843, 4.097, 11.471], [7.6, 8.695, 7.645], [8.957, 0.411, 9.718], [2.43, 9.941, 7.269], [10.134, 6.855, 13.865], [6.276, 2.674, 19.118], [2.831, 5.329, 19.946], [6.228, 5.39, 20.003], [6.28, 9.016, 23.631], [4.519, 6.654, 19.462], [2.882, 5.519, 15.095], [2.782, 9.018, 23.633], [8.377, 8.187, 18.263], [3.833, 7.961, 14.757], [2.383, 7.065, 13.768], [9.823, 0.186, 19.987], [4.527, 6.613, 21.628], [6.684, 9.19, 16.41], [1.408, 5.504, 17.82], [4.525, 2.615, 23.205], [9.778, 6.577, 23.59], [1.029, 9.337, 21.819], [2.779, 3.763, 23.642], [4.297, 7.873, 17.47], [6.276, 1.322, 23.575], [4.444, 5.296, 17.839], [2.779, 10.452, 22.099], [1.021, 1.367, 21.62], [6.281, 10.453, 22.102], [4.525, 1.362, 21.619], [5.952, 2.73, 13.113], [9.78, 10.457, 22.105], [9.78, 9.02, 23.637], [9.76, 5.886, 19.89], [4.53, 9.335, 21.814], [8.029, 1.366, 21.623], [4.53, 7.869, 23.209], [0.823, 1.696, 19.63], [6.535, 9.494, 18.442], [1.026, 2.615, 23.21], [2.753, 4.062, 17.957], [6.274, 3.764, 23.632], [1.15, 6.611, 19.416], [7.861, 6.51, 19.461], [1.662, 3.831, 14.606], [8.032, 7.869, 23.21], [6.19, 7.884, 19.581], [6.277, 5.203, 22.108], [2.778, 5.204, 22.115], [4.524, 6.367, 15.988], [6.961, 2.617, 16.085], [1.03, 7.871, 23.214], [9.777, 1.324, 23.58], [4.685, 10.426, 18.007], [6.24, 0.265, 20.013], [7.987, 0.4, 18.0], [9.779, 5.207, 22.116], [8.032, 6.615, 21.627], [2.641, 9.402, 18.356], [7.424, 5.707, 17.616], [2.648, 9.991, 16.309], [8.03, 4.089, 21.822], [8.033, 9.338, 21.817], [2.906, 7.866, 19.68], [2.779, 6.576, 23.586], [4.35, 2.704, 17.257], [2.775, 1.322, 23.57], [1.028, 4.09, 21.827], [6.282, 6.573, 23.58], [4.979, 2.555, 15.071], [0.814, 8.374, 18.395], [4.524, 4.086, 21.817], [8.027, 2.617, 23.209], [9.776, 3.766, 23.642], [4.58, 1.516, 19.32], [2.68, 2.657, 19.362], [1.025, 6.618, 21.632], [1.192, 0.814, 16.027], [4.569, 9.522, 15.889], [0.566, 3.488, 12.45], [6.975, 5.123, 13.695], [6.262, 6.883, 15.228], [5.211, 5.934, 12.557], [7.767, 7.299, 16.376], [6.191, 3.922, 17.512], [9.753, 2.754, 19.302], [5.421, 4.525, 15.518], [1.604, 3.063, 16.449], [2.875, 0.156, 19.941], [8.066, 1.697, 19.586], [9.926, 10.414, 16.141], [1.101, 0.505, 18.056], [8.953, 6.663, 14.921], [3.31, 3.013, 14.125], [0.703, 8.071, 14.09], [9.821, 9.771, 18.11], [7.784, 0.635, 15.515]]}, "structure_after_r2SCAN": {"cell_angstrom": [10.5, 10.5, 29.0], "elements": "Si O O Si O O Si O O O O O O O O O O O Si Si O Si O O O O Si Si O O Si O O Si Si O Si O Si Si O O O O Si Si O O O O O O O Si Si O O O Si Si Si O O Si O O O Si O O O Si O O O O Hf O O O O Hf O O O O Hf O O O O O O Hf O Hf O O Hf O O O O Hf Hf Hf Hf Hf O Hf Hf Hf Hf O Hf Hf Hf O Hf O O O O Hf O Hf O O O O O O O O O O Hf O O Hf O Hf O O Sc Sc O La O O Sc Sc O O O O Sc O O O O O Sc La", "tags": "00100110100011011001000010011011101100100111100001101101110010010111010111121121111211222212122221221222112121112122112211122111221212221122211211111111111111111111", "positions_angstrom": [[9.808, 4.388, 6.154], [6.827, 3.411, 7.948], [0.503, 8.425, 10.445], [0.954, 9.727, 6.601], [6.502, 7.398, 5.605], [4.864, 6.919, 10.065], [2.987, 4.484, 9.293], [2.878, 5.903, 8.51], [8.516, 7.541, 9.942], [0.759, 0.532, 5.615], [5.803, 4.938, 6.157], [9.678, 7.114, 7.609], [8.691, 4.264, 12.375], [5.504, 0.704, 14.78], [9.866, 4.404, 7.768], [2.895, 8.305, 9.208], [0.995, 1.86, 14.052], [4.779, 7.23, 7.442], [6.358, 0.833, 6.589], [8.784, 0.37, 11.308], [8.28, 4.0, 5.759], [10.03, 7.358, 6.046], [0.396, 3.266, 5.661], [7.738, 0.859, 7.488], [6.059, 4.737, 10.347], [0.888, 8.255, 5.92], [6.811, 3.658, 6.351], [9.564, 8.037, 11.074], [2.692, 9.686, 11.362], [4.859, 0.7, 7.305], [0.048, 4.099, 9.17], [2.468, 7.159, 11.637], [9.982, 1.12, 12.093], [3.263, 0.778, 7.74], [5.844, 3.53, 9.26], [3.43, 4.772, 10.835], [3.914, 7.117, 8.785], [10.159, 9.804, 7.623], [6.026, 1.778, 11.74], [6.037, 6.415, 6.8], [4.265, 3.652, 8.766], [0.812, 5.632, 13.756], [6.146, 2.242, 10.18], [1.612, 3.697, 9.05], [4.834, 5.612, 11.04], [0.844, 1.93, 6.466], [7.196, 6.24, 7.959], [6.655, 10.052, 5.608], [10.175, 5.834, 5.479], [4.66, 0.877, 11.703], [10.441, 5.291, 10.334], [2.39, 1.992, 7.029], [8.892, 9.332, 11.771], [3.245, 0.643, 10.959], [7.415, 8.677, 6.002], [9.564, 6.962, 12.275], [9.744, 3.058, 10.153], [3.28, 0.87, 9.357], [9.21, 0.554, 8.135], [8.287, 7.394, 8.377], [0.828, 1.911, 12.445], [6.299, 2.237, 5.744], [8.869, 8.301, 5.358], [2.12, 8.361, 10.635], [10.222, 1.77, 7.666], [2.112, 1.617, 11.559], [7.384, 0.873, 11.952], [9.912, 4.143, 11.42], [7.6, 8.695, 7.645], [8.96, 0.416, 9.714], [2.43, 9.941, 7.269], [10.27, 6.888, 13.745], [6.434, 2.796, 18.864], [2.982, 5.45, 19.661], [6.387, 5.516, 19.716], [6.436, 9.158, 23.346], [4.683, 6.791, 19.194], [3.01, 5.563, 14.937], [2.938, 9.161, 23.348], [8.523, 8.312, 18.015], [3.924, 8.036, 14.539], [2.51, 7.074, 13.595], [9.968, 0.325, 19.714], [4.682, 6.755, 21.344], [6.841, 9.313, 16.154], [1.563, 5.638, 17.532], [4.681, 2.758, 22.92], [9.934, 6.719, 23.305], [1.184, 9.48, 21.535], [2.934, 3.906, 23.358], [4.479, 7.982, 17.226], [6.432, 1.465, 23.291], [4.613, 5.407, 17.6], [2.935, 10.595, 21.814], [1.177, 1.51, 21.335], [6.436, 10.596, 21.818], [4.68, 1.505, 21.334], [6.016, 2.842, 12.964], [9.936, 10.599, 21.821], [9.936, 9.163, 23.353], [9.915, 6.01, 19.613], [4.685, 9.478, 21.529], [8.185, 1.509, 21.339], [4.686, 8.012, 22.924], [0.977, 1.82, 19.346], [6.687, 9.627, 18.189], [1.182, 2.757, 22.925], [2.91, 4.199, 17.74], [6.429, 3.906, 23.348], [1.297, 6.731, 19.13], [8.018, 6.642, 19.194], [1.779, 3.888, 14.476], [8.187, 8.012, 22.925], [6.346, 8.015, 19.324], [6.433, 5.346, 21.824], [2.933, 5.347, 21.83], [4.662, 6.464, 15.757], [7.11, 2.756, 15.874], [1.185, 8.014, 22.93], [9.932, 1.467, 23.295], [4.852, 10.544, 17.729], [6.398, 0.397, 19.736], [8.147, 0.517, 17.734], [9.934, 5.349, 21.831], [8.188, 6.758, 21.343], [2.794, 9.511, 18.105], [7.572, 5.838, 17.354], [2.822, 10.088, 16.063], [8.185, 4.232, 21.538], [8.188, 9.48, 21.532], [3.057, 7.984, 19.413], [2.935, 6.718, 23.301], [4.492, 2.806, 17.047], [2.93, 1.464, 23.286], [1.184, 4.233, 21.543], [6.438, 6.716, 23.295], [5.1, 2.646, 14.936], [0.966, 8.475, 18.121], [4.68, 4.229, 21.533], [8.183, 2.76, 22.925], [9.932, 3.908, 23.357], [4.73, 1.642, 19.039], [2.826, 2.783, 19.128], [1.18, 6.76, 21.347], [1.342, 0.869, 15.819], [4.741, 9.603, 15.631], [0.68, 3.541, 12.309], [7.035, 5.242, 13.513], [6.38, 7.031, 14.989], [5.067, 5.968, 12.562], [7.893, 7.445, 16.143], [6.374, 4.079, 17.299], [9.915, 2.88, 19.01], [5.56, 4.636, 15.314], [1.73, 3.128, 16.307], [3.045, 0.28, 19.661], [8.229, 1.829, 19.31], [10.072, 10.456, 15.897], [1.254, 0.577, 17.813], [9.086, 6.685, 14.787], [3.412, 3.037, 14.005], [0.839, 8.1, 13.942], [9.969, 9.868, 17.859], [7.949, 0.772, 15.266]]}, "run_times": ["melt and quench of 2 cells with the learned potential PET-MAD, 64 runs (164 atoms): 1,986 to 5,424 s each on 4 vCPUs (AMD EPYC, Intel Xeon).", "r²SCAN relaxation, 128 runs (164 atoms): 110 to 802 s each on 16 vCPUs (AMD EPYC, Intel Xeon).", "HSE06 single point, 4 runs (164 atoms): 373 to 626 s each on 16 vCPUs (AMD EPYC, Intel Xeon)."]}